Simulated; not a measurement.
{"formula": "YNi12B6", "space_group": "R-3m", "property": "optical response and colour of a metal", "method": {"name": "r²SCAN", "program": "dft", "known_error": "In our tests on 21 metals, its reflectance near 633 nm missed the measured one by 4 percentage points in the median, but by 19 to 28 in copper, TiN and AuAl₂, and in an earlier test by 38 in VN."}, "notes": ["The spectrum is that of independent particles, without local fields or spin–orbit coupling. The free electrons' damping isn't calculated, but taken as 0.1 eV. The transitions between bands are smeared by 0.1 eV, and their lifetimes, which would smooth peaks and dips, are left out.", "A reflectance is a flat surface's at normal incidence, and the colour is that of its mirror reflection in daylight. They and ε are means over polarisations. The film is free-standing and has that mean ε, and the sunlight is AM1.5G. The sphere is far smaller than the wavelength, and a value for a range is a mean over photon energy.", "The lowest plasmon is taken as the first energy at which ε₁ rises through zero with an ε₂ under 2, or under 5 if that zero is sharp. The strongest peak of energy loss can lie far higher. Over 8 eV ε₁ often grazes zero, so the plasmon can be many eV wide, and another zero could have counted. Its energy hasn't been tested against measurement."], "structure": {"cell": {"a": 9.417, "c": 7.316}, "sites": [["Y", "3a", 0, 0, 0], ["Ni", "18g", 0.3695, 0, 0.5], ["Ni", "18h", 0.0889, 0.9111, 0.365], ["B", "18h", 0.1451, 0.8549, 0.6199]], "relaxed_in": "r²SCAN", "starting_structure": "a calculated one from the Materials Project"}, "values": {"unscreened_plasma_energy_of_free_electrons_eV": 3.34, "least_unscreened_plasma_energy_over_polarisations_eV": 3.23, "polarisation_of_plasmon_and_onset": "none, as they are those of the mean ε", "lowest_plasmon_eV": 13.59, "interband_onset_eV": null, "reflectance_percent": {"450 nm": 47, "550 nm": 54, "633 nm": 58, "650 nm": 59}, "permittivity_at_633_nm": {"ε1": -5.4, "ε2": 17}, "interband_ε2": {"0.5 eV": 88, "0.75 eV": 60, "1 eV": 38, "1.25 eV": 29, "1.5 eV": 24, "2 eV": 16, "3 eV": 9.7, "5 eV": 8.7}, "plasmonic_quality_−ε1/ε2_at_633_nm": 0.32, "colour_CIELAB": {"L*": 78, "a*": 0, "b*": 7, "C*": 7}, "sunlight_absorbed_by_an_opaque_piece_percent": 40, "daylight_through_a_10_nm_film_percent": 30, "width_of_hyperbolic_range_eV": 0.0, "absorption_of_a_small_sphere_in_water_um2_per_um3": {"400 to 700 nm": 21, "700 to 1350 nm": 5.2}, "mean_interband_ε2_from_800_to_2500_nm": 44}, "ground_state": {"method": "r²SCAN", "program": "dft", "energy_above_hull_meV_per_atom": 0, "magnetic_order": "none"}, "notes_on_the_results": {"notes": ["The free electrons' plasma energy is 3.34 eV (3.2 across c and 3.6 along c). The mean ε₁ first rises through zero at 3.24 eV, but with an ε₂ of 8.5 that is too damped to count as a plasmon. The lowest zero that is sharp, or has little loss, is the plasmon at 13.59 eV.", "The mean ε₂ of the transitions between bands is already over 1 at 0.3 eV, the lowest energy that is looked at, so no onset is given. A clear window, in which it stays under 1 just above the plasmon, is looked for only where the plasmon lies under 5 eV.", "The absorption of a small sphere of it in water has no strong, clear peak between 0.5 and 5 eV, but rises to 49 μm² per μm³ by 5 eV. The sphere's plasmon needs ε₁ near −3.5 and a small ε₂.", "From 3.04 eV to 3.39 eV, ε₁ is negative for one polarisation and positive for another. But to count as hyperbolic it has to be larger in size than ε₂ in both, and no such range is 0.05 eV wide. Within that stretch it comes nearest at 3.18 eV, where ε is −1.1 + 9.0i across c and 1.0 + 8.3i along c."]}, "run_times": {"this_property": ["r²SCAN single point with independent-particle optics (19 atoms, 350 k-points, 129 empty bands): 38 min on 4 vCPUs (AMD EPYC)."]}}